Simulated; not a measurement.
{"formula": "Nb2Ru3Sn", "space_group": "Cmmm", "property": "optical response and colour of a metal", "method": {"name": "r²SCAN", "program": "dft", "known_error": "In our tests on 21 metals, its reflectance near 633 nm missed the measured one by 4 percentage points in the median, but by 19 to 28 in copper, TiN and AuAl₂, and in an earlier test by 38 in VN."}, "notes": ["The spectrum is that of independent particles, without local fields or spin–orbit coupling. The free electrons' damping isn't calculated, but taken as 0.1 eV. The transitions between bands are smeared by 0.1 eV, and their lifetimes, which would smooth peaks and dips, are left out.", "A reflectance is a flat surface's at normal incidence, and the colour is that of its mirror reflection in daylight. They and ε are means over polarisations. The film is free-standing and has that mean ε, and the sunlight is AM1.5G. The sphere is far smaller than the wavelength, and a value for a range is a mean over photon energy.", "The lowest plasmon is taken as the first energy at which ε₁ rises through zero with an ε₂ under 2, or under 5 if that zero is sharp. The strongest peak of energy loss can lie far higher. Over 8 eV ε₁ often grazes zero, so the plasmon can be many eV wide, and another zero could have counted. Its energy hasn't been tested against measurement."], "values": {"unscreened_plasma_energy_of_free_electrons_eV": 4.04, "least_unscreened_plasma_energy_over_polarisations_eV": 2.44, "polarisation_of_plasmon_and_onset": "along c", "lowest_plasmon_eV": 12.46, "interband_onset_eV": null, "reflectance_percent": {"450 nm": 58, "550 nm": 59, "633 nm": 58, "650 nm": 57}, "permittivity_at_633_nm": {"ε1": 22, "ε2": 36}, "interband_ε2": {"0.5 eV": 33, "0.75 eV": 22, "1 eV": 17, "1.25 eV": 18, "1.5 eV": 23, "2 eV": 38, "3 eV": 26, "5 eV": 14}, "colour_CIELAB": {"L*": 81, "a*": -1, "b*": 1, "C*": 1}, "sunlight_absorbed_by_an_opaque_piece_percent": 43, "daylight_through_a_10_nm_film_percent": 11, "width_of_hyperbolic_range_eV": 0.0, "absorption_of_a_small_sphere_in_water_um2_per_um3": {"400 to 700 nm": 7.4, "700 to 1350 nm": 3.4}, "mean_interband_ε2_from_800_to_2500_nm": 21}, "structure": {"cell": {"a": 4.359, "b": 13.069, "c": 3.369}, "sites": [["Nb", "4i", 0, 0.3321, 0], ["Ru", "2c", 0.5, 0, 0.5], ["Ru", "4j", 0, 0.1696, 0.5], ["Sn", "2a", 0, 0, 0]], "relaxed_in": "r²SCAN", "starting_structure": "a calculated one from the Alexandria database"}, "ground_state": {"method": "r²SCAN", "program": "dft", "energy_above_hull_meV_per_atom": 116, "magnetic_order": "none"}, "notes_on_the_results": {"notes": ["The free electrons' plasma energy is 4.04 eV (4.0 along a, 2.4 along b and 5.2 along c). The plasmon is given for light polarised along c, where the crystal conducts best. That polarisation's ε₁ first rises through zero at 1.14 eV, but with an ε₂ of 17 that is too damped to count as a plasmon. The lowest zero that is sharp, or has little loss, is the plasmon at 12.46 eV.", "Up to 8 eV, the mean ε₂ of the transitions between bands has a local peak of 39 at 2.1 eV. For light polarised along c, the ε₂ of the transitions between bands is already over 1 at 0.3 eV, the lowest energy that is looked at, so no onset is given. A clear window, in which it stays under 1 just above the plasmon, is looked for only where the plasmon lies under 5 eV.", "At 633 nm, depending on the polarisation, it reflects 58% along a, 62% along b and 54% along c, a contrast of 8 points.", "Between 0.5 and 5 eV, a small sphere of it in water absorbs with its most prominent peak at 1.20 eV, where its cross-section for each volume is 3.8 μm² per μm³ and ε is 2.2 + 16i for the polarisation that absorbs most. By 5 eV that cross-section has risen further, to 37. The sphere's plasmon needs ε₁ near −3.5 and a small ε₂.", "From 2.57 eV to 3.60 eV, ε₁ is negative for one polarisation and positive for another, and that is the widest of several such stretches. But to count as hyperbolic it has to be larger in size than ε₂ in both, and no such range is 0.05 eV wide. Within that stretch it comes nearest at 3.28 eV, where ε is −4.3 + 23i along a, 0.75 + 20i along b and 4.8 + 26i along c."]}, "run_times": {"this_property": ["r²SCAN single point with independent-particle optics (6 atoms, 660 k-points, 330-point k-mesh for the optics, 102 bands, k·p interpolation between the k-points): 44 s on 4 vCPUs (AMD EPYC)."]}}